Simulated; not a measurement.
{"material": "amorphous SiO₂/largely crystalline HfO₂ with an oxide layer of 75% Tc and 25% B", "family": "dipole layers between amorphous silica and largely crystalline hafnia", "design": {"dopant": "B", "codopant": "Tc", "share": 75}, "added_cations_1e14_per_cm2": {"B": 1.81, "Tc": 5.44}, "method": "Learned potentials made this structure. NEP89 quenched the two films, and PET-MAD relaxed them, and then, with every mass set to 25 u, melted the middle of the stack at 5000 K, held it at 3200 K for 4.5 ps, cooled it to 1400 K in 9 ps and then to 100 K, and relaxed it. r²SCAN at 500 eV (PAW, Γ point, dipole correction) then relaxed it for up to 12 steps, towards 0.12 eV/Å. Atoms tagged 0 stayed where the potentials put them, and those tagged 2 moved as one body. The undoped stacks' and crystalline oxides' values were calculated beforehand in the DFT code, with the same PAW files. A threshold shift is the vacuum step of a blank, which is the same stack with a layer of HfO₂, less this stack's. In trials with Tc alone, no chain of bonds joined the silica to the hafnia in 8 of 11 cells. The shift of such a cell is that of two separate faces with the oxide between them, and not of a bonded gate stack.", "check_against_measurements": "This method missed its check: for six elements, differences between mean shifts were 0.32 V off, where 0.25 was allowed and predicting no change gives 0.44. That supports a large change's direction, and not its size. The other quantities are unchecked. No measured shift was compared for B. No measured shift was compared for Tc.", "limits": "There is no silicon channel, gate metal or fixed charge, and the layer was put at the interface by hand. The potentials have no explicit long-range electrostatics. PET-MAD's energies favour large dipoles more than r²SCAN's do, so it probably exaggerates differences between layers. The slab's free faces can set its gap. The melt's height is fixed by an assumed volume for each oxide, which the added thickness mostly repeats.", "note": "This is one small glass. Its step scatters from glass to glass by 0.6 to 1.2 V, depending on the layer, so only the mean of many is a prediction. A state's shares are as the DFT code divides it among the atoms, and another division would give other shares.", "zero_of_the_shifts": "The blank only adds HfO₂ to HfO₂, which should shift nothing, yet its vacuum step lies 0.26 ± 0.05 V from that of the stack with no layer, for an unknown cause. So the zero of these shifts is unsure by about that much, and those from the blank were mostly more negative than the measured ones.", "r2SCAN": {"vacuum_step_hafnia_less_silica_eV": -1.875, "slab_gap_eV": 1.535, "highest_filled_state_shares": {"O": 0.95, "Si": 0.0, "Hf": 0.05, "B": 0.0, "Tc": 0.0}, "lowest_empty_state_shares": {"O": 0.49, "Si": 0.0, "Hf": 0.01, "B": 0.0, "Tc": 0.5}, "threshold_shift_V": 1.327, "largest_force_left_eV_per_angstrom": 0.112, "dopants": {"B": {"effective_coordination_number": 2.98, "oxygen_bond_angstrom": 1.373, "share_of_its_oxygens_on_Si": 0.0, "share_of_its_oxygens_on_Hf": 0.5}, "Tc": {"effective_coordination_number": 3.78, "oxygen_bond_angstrom": 1.719, "share_of_its_oxygens_on_Si": 0.0, "share_of_its_oxygens_on_Hf": 0.22}}, "Si_O_Si_bridges": 48, "oxygens_on_one_Si": 0, "O_O_bonds": 0}, "structure_from_the_learned_potentials": {"cell_angstrom": [10.5, 10.5, 32.0], "elements": "O O Si Si O O O O O Si O O O Si Si Si O O Si O Si O O Si O Si O Si O O O O O O O Si Si O Si O Si Si Si O O O Si Si O Si O O O O Si O O Si O O O O O O Si O O O O O Si O Hf O O O O Hf Hf Hf O O O O O Hf O Hf O Hf O O O O Hf Hf O O Hf O O O Hf Hf Hf O O O O Hf O O Hf O O Hf Hf O O O O O O O O Hf O Hf O O O O Hf O O O Hf Hf O Hf O O Hf O O O O B O Tc O O B Tc O O Tc O Tc O O O O Tc O O O O O O O O Tc O O O", "tags": "01011100010100111110101100111011011000000010000101000001101110110101001122121222111121212111222212121112122211222112112212211112111212212221121211111111111111111111111111111111", "positions_angstrom": [[4.548, 9.423, 6.489], [9.811, 3.466, 9.574], [1.286, 8.733, 9.098], [0.614, 2.559, 9.961], [4.085, 1.8, 13.109], [3.652, 0.652, 10.782], [8.358, 1.677, 8.659], [8.595, 7.397, 7.952], [8.01, 4.345, 7.764], [4.355, 6.468, 10.465], [7.079, 8.586, 5.999], [0.469, 1.508, 11.176], [4.397, 6.359, 8.876], [4.321, 5.8, 7.379], [5.644, 8.475, 12.197], [3.637, 0.371, 12.403], [8.944, 8.692, 10.167], [7.891, 5.188, 12.434], [9.259, 5.906, 11.815], [0.946, 1.65, 8.641], [9.372, 7.355, 9.356], [2.76, 8.645, 8.41], [5.965, 1.344, 9.894], [4.164, 3.336, 12.522], [8.089, 6.135, 5.773], [7.242, 4.876, 6.419], [7.133, 9.112, 11.916], [4.409, 1.835, 9.974], [4.686, 9.672, 12.822], [6.336, 0.711, 5.517], [4.747, 7.988, 10.91], [2.858, 6.024, 11.006], [6.229, 2.314, 7.556], [2.062, 0.181, 19.052], [2.715, 4.093, 12.714], [0.662, 1.818, 7.03], [0.393, 9.435, 6.423], [3.767, 2.085, 8.491], [6.037, 2.273, 5.959], [2.039, 2.406, 6.454], [8.977, 3.139, 8.228], [6.831, 1.205, 8.557], [0.777, 10.489, 11.683], [0.237, 0.528, 6.124], [6.647, 10.227, 7.936], [4.456, 2.57, 5.818], [3.451, 2.866, 7.073], [8.746, 8.825, 11.782], [1.895, 8.942, 5.981], [1.843, 4.832, 11.533], [9.952, 2.892, 6.945], [6.951, 3.549, 5.447], [3.434, 4.455, 7.355], [9.718, 8.455, 5.83], [8.378, 7.651, 6.365], [4.39, 3.154, 10.905], [1.687, 3.708, 10.353], [3.227, 8.516, 6.836], [9.847, 9.941, 12.272], [0.3, 5.286, 11.991], [2.057, 0.025, 12.717], [3.613, 6.975, 6.509], [5.398, 4.264, 13.114], [5.621, 5.56, 10.942], [6.135, 9.835, 6.438], [8.947, 6.056, 10.219], [0.512, 7.299, 9.274], [9.232, 7.41, 12.446], [0.296, 9.447, 8.036], [5.799, 5.492, 6.813], [6.262, 5.504, 12.435], [1.292, 9.525, 10.482], [1.459, 0.145, 25.023], [5.294, 8.899, 24.544], [9.181, 7.119, 22.679], [0.091, 0.148, 26.496], [1.072, 1.928, 20.946], [9.296, 1.894, 26.124], [1.458, 7.145, 25.022], [9.296, 8.893, 26.126], [0.883, 8.168, 16.872], [7.452, 4.303, 16.458], [6.406, 0.106, 22.907], [3.486, 8.913, 20.934], [5.339, 7.148, 26.502], [7.723, 7.124, 21.187], [8.151, 0.144, 26.552], [4.947, 1.912, 22.426], [2.571, 1.895, 24.74], [10.25, 5.37, 22.424], [6.426, 3.737, 22.868], [6.082, 5.227, 20.74], [0.092, 7.147, 26.497], [8.151, 3.645, 26.55], [4.043, 8.893, 26.127], [6.708, 7.145, 25.028], [6.336, 1.908, 21.022], [0.044, 5.4, 24.539], [10.219, 8.901, 22.437], [7.819, 1.895, 24.74], [9.142, 0.167, 22.716], [1.179, 0.099, 22.814], [2.339, 7.194, 21.187], [1.458, 3.645, 25.023], [4.924, 8.944, 22.407], [8.15, 7.144, 26.553], [5.339, 0.146, 26.501], [7.82, 5.396, 24.739], [7.474, 8.861, 17.214], [4.974, 5.388, 22.515], [7.822, 8.894, 24.74], [5.34, 3.646, 26.502], [4.043, 5.394, 26.128], [1.186, 7.2, 22.887], [3.568, 1.896, 20.89], [4.044, 1.893, 26.129], [7.659, 0.235, 21.279], [6.913, 7.376, 19.237], [0.044, 8.899, 24.54], [5.293, 5.399, 24.545], [8.839, 1.895, 20.884], [0.091, 3.646, 26.495], [2.898, 3.646, 26.55], [5.948, 7.041, 12.989], [0.942, 8.784, 20.83], [10.253, 1.895, 22.437], [9.141, 3.634, 22.656], [6.708, 0.144, 25.029], [3.882, 0.166, 22.671], [1.169, 3.622, 22.878], [6.424, 7.117, 22.756], [2.899, 0.144, 26.551], [2.406, 0.19, 21.108], [0.044, 1.9, 24.538], [2.572, 8.895, 24.736], [1.199, 5.394, 21.007], [9.295, 5.394, 26.125], [6.707, 3.645, 25.028], [5.292, 1.9, 24.544], [2.315, 3.564, 21.124], [5.99, 2.123, 17.216], [2.898, 7.144, 26.55], [7.67, 3.552, 21.175], [2.571, 5.395, 24.738], [4.95, 9.372, 18.319], [4.999, 4.649, 18.652], [4.251, 7.023, 17.237], [4.963, 5.127, 19.894], [2.199, 5.212, 16.94], [3.708, 5.741, 16.286], [8.697, 5.379, 20.931], [3.838, 3.726, 22.573], [0.838, 0.445, 18.599], [1.165, 3.214, 17.555], [8.68, 8.895, 20.997], [1.99, 2.742, 16.172], [0.62, 8.211, 18.52], [0.369, 1.642, 18.087], [6.354, 3.712, 17.569], [4.865, 4.393, 16.227], [3.428, 6.311, 14.732], [10.379, 9.932, 18.609], [7.383, 0.056, 19.145], [6.505, 9.078, 18.799], [9.821, 7.201, 18.833], [2.058, 7.376, 19.07], [6.441, 6.756, 15.597], [7.349, 3.629, 19.015], [2.12, 3.553, 18.99], [3.778, 5.419, 20.565], [9.161, 6.898, 15.838], [3.873, 7.092, 22.608], [7.751, 7.804, 15.752], [10.327, 4.176, 17.273], [7.837, 8.857, 14.44], [6.16, 9.148, 20.797]]}, "structure_after_r2SCAN": {"cell_angstrom": [10.5, 10.5, 32.0], "elements": "O O Si Si O O O O O Si O O O Si Si Si O O Si O Si O O Si O Si O Si O O O O O O O Si Si O Si O Si Si Si O O O Si Si O Si O O O O Si O O Si O O O O O O Si O O O O O Si O Hf O O O O Hf Hf Hf O O O O O Hf O Hf O Hf O O O O Hf Hf O O Hf O O O Hf Hf Hf O O O O Hf O O Hf O O Hf Hf O O O O O O O O Hf O Hf O O O O Hf O O O Hf Hf O Hf O O Hf O O O O B O Tc O O B Tc O O Tc O Tc O O O O Tc O O O O O O O O Tc O O O", "tags": "01011100010100111110101100111011011000000010000101000001101110110101001122121222111121212111222212121112122211222112112212211112111212212221121211111111111111111111111111111111", "positions_angstrom": [[4.548, 9.423, 6.489], [9.811, 3.458, 9.579], [1.286, 8.733, 9.098], [0.617, 2.557, 9.958], [4.091, 1.795, 13.108], [3.665, 0.648, 10.786], [8.358, 1.677, 8.659], [8.595, 7.397, 7.952], [8.01, 4.345, 7.764], [4.382, 6.462, 10.466], [7.079, 8.586, 5.999], [0.482, 1.504, 11.178], [4.397, 6.359, 8.876], [4.321, 5.8, 7.379], [5.663, 8.449, 12.254], [3.651, 0.366, 12.402], [8.915, 8.668, 10.198], [7.899, 5.192, 12.455], [9.273, 5.892, 11.823], [0.946, 1.65, 8.641], [9.368, 7.35, 9.359], [2.76, 8.645, 8.41], [5.968, 1.35, 9.896], [4.169, 3.329, 12.517], [8.089, 6.135, 5.773], [7.242, 4.876, 6.419], [7.18, 9.073, 12.084], [4.413, 1.836, 9.968], [4.697, 9.663, 12.836], [6.336, 0.711, 5.517], [4.806, 7.971, 10.937], [2.886, 6.021, 11.014], [6.229, 2.314, 7.556], [2.154, -0.272, 20.087], [2.723, 4.087, 12.711], [0.662, 1.818, 7.03], [0.393, 9.435, 6.423], [3.767, 2.085, 8.491], [6.037, 2.273, 5.959], [2.039, 2.406, 6.454], [8.977, 3.139, 8.228], [6.831, 1.205, 8.557], [0.795, 10.488, 11.686], [0.237, 0.528, 6.124], [6.647, 10.227, 7.936], [4.456, 2.57, 5.818], [3.451, 2.866, 7.073], [8.778, 8.803, 11.814], [1.895, 8.942, 5.981], [1.859, 4.826, 11.524], [9.952, 2.892, 6.945], [6.951, 3.549, 5.447], [3.434, 4.455, 7.355], [9.718, 8.455, 5.83], [8.378, 7.651, 6.365], [4.391, 3.154, 10.904], [1.695, 3.703, 10.348], [3.227, 8.516, 6.836], [9.874, 9.925, 12.29], [0.316, 5.274, 11.991], [2.073, 0.017, 12.721], [3.613, 6.975, 6.509], [5.403, 4.247, 13.125], [5.646, 5.561, 10.962], [6.135, 9.835, 6.438], [8.951, 6.054, 10.235], [0.512, 7.299, 9.274], [9.271, 7.392, 12.474], [0.296, 9.447, 8.036], [5.799, 5.492, 6.813], [6.268, 5.494, 12.462], [1.294, 9.519, 10.486], [1.574, -0.197, 26.07], [5.409, 8.558, 25.59], [9.285, 6.8, 23.738], [0.206, -0.193, 27.542], [1.21, 1.585, 21.971], [9.411, 1.553, 27.17], [1.573, 6.803, 26.068], [9.411, 8.552, 27.172], [1.235, 8.183, 17.969], [7.742, 4.145, 17.584], [6.543, -0.255, 23.924], [3.639, 8.578, 22.008], [5.454, 6.806, 27.549], [7.851, 6.832, 22.268], [8.266, -0.197, 27.598], [5.087, 1.574, 23.462], [2.686, 1.553, 25.786], [10.375, 5.046, 23.464], [6.555, 3.402, 23.899], [6.238, 4.97, 21.776], [0.207, 6.806, 27.543], [8.266, 3.304, 27.597], [4.158, 8.552, 27.174], [6.823, 6.804, 26.075], [6.481, 1.556, 22.061], [0.159, 5.059, 25.585], [10.362, 8.566, 23.477], [7.934, 1.554, 25.786], [9.26, -0.173, 23.758], [1.309, -0.242, 23.851], [2.486, 6.847, 22.217], [1.574, 3.304, 26.069], [5.075, 8.582, 23.455], [8.265, 6.802, 27.599], [5.454, -0.195, 27.547], [7.935, 5.054, 25.786], [7.106, 8.558, 17.908], [5.114, 5.049, 23.562], [7.937, 8.553, 25.786], [5.455, 3.305, 27.549], [4.158, 5.053, 27.175], [1.301, 6.87, 23.917], [3.71, 1.554, 21.929], [4.159, 1.552, 27.176], [7.799, -0.136, 22.312], [7.179, 7.034, 20.14], [0.159, 8.558, 25.586], [5.408, 5.058, 25.591], [8.967, 1.539, 21.924], [0.206, 3.305, 27.541], [3.013, 3.304, 27.597], [5.927, 7.012, 13.07], [1.096, 8.449, 21.858], [10.384, 1.553, 23.471], [9.278, 3.293, 23.697], [6.823, -0.198, 26.075], [4.027, -0.171, 23.712], [1.292, 3.274, 23.918], [6.557, 6.763, 23.849], [3.014, -0.197, 27.597], [2.557, -0.152, 22.169], [0.159, 1.558, 25.584], [2.687, 8.554, 25.782], [1.347, 5.054, 22.061], [9.41, 5.053, 27.171], [6.822, 3.304, 26.075], [5.407, 1.559, 25.591], [2.453, 3.226, 22.178], [6.314, 1.881, 18.183], [3.013, 6.803, 27.596], [7.822, 3.221, 22.227], [2.686, 5.054, 25.784], [4.949, 8.798, 19.605], [5.226, 4.439, 19.636], [4.603, 6.782, 17.824], [5.137, 4.842, 20.912], [2.579, 4.885, 18.041], [3.989, 5.356, 17.162], [8.84, 5.067, 21.989], [3.969, 3.391, 23.614], [0.94, 0.147, 19.66], [1.489, 2.892, 18.541], [8.873, 8.565, 22.021], [2.437, 2.388, 17.257], [0.9, 8.055, 19.597], [0.63, 1.363, 19.072], [6.608, 3.47, 18.606], [5.196, 4.053, 17.19], [3.558, 5.634, 15.569], [10.423, 9.721, 19.721], [7.379, -0.402, 20.128], [6.598, 8.623, 19.681], [10.094, 7.022, 19.773], [2.289, 7.091, 20.123], [6.711, 6.447, 15.927], [7.524, 3.322, 20.094], [2.314, 3.251, 20.043], [3.939, 5.068, 21.578], [9.263, 7.011, 16.709], [3.998, 6.732, 23.647], [7.762, 7.675, 16.383], [10.701, 3.858, 18.096], [7.898, 8.788, 15.136], [6.375, 8.603, 21.868]]}, "run_times": ["melt and quench of 2 cells with the learned potential PET-MAD, 64 runs (176 atoms): 3,810 to 7,221 s each on 4 vCPUs (AMD EPYC).", "r²SCAN relaxation, 127 runs (176 atoms): 197 to 989 s each on 16 vCPUs (AMD EPYC, Intel Xeon).", "HSE06 single point, 3 runs (176 atoms): 1,290 to 1,454 s each on 16 vCPUs (AMD EPYC, Intel Xeon)."]}